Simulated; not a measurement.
{"formula": "YVO4", "space_group": "I4_1/amd", "property": "relaxed structure and ground state", "method": {"name": "revPBE", "program": "dft", "in_general": "The crystal is relaxed with density functional theory in a plane-wave PAW code, using revPBE, a GGA functional, with spin. DFT starts from a learned potential's guess (PET-MAD or PET-OMat) where that lies near the starting structure, and from the starting structure too where the guess goes far. A few collinear magnetic orders are tried wherever a moment survives, and the relaxation keeps the starting symmetry unless such an order lowers it. All this is at 0 K, for perfectly ordered crystals, without zero-point energy, spin–orbit coupling, a Hubbard U or long-range dispersion forces."}, "structure": {"origin_choice": 2, "cell": {"a": 7.248, "c": 6.346}, "sites": [["Y", "4a", 0, 0.75, 0.125], ["V", "4b", 0, 0.25, 0.375], ["O", "16h", 0, 0.0667, 0.2015]], "relaxed_in": "revPBE", "starting_structure": "a measured one from the Crystallography Open Database", "before_relaxation": {"space_group": "I4_1/amd", "origin_choice": 2, "cell": {"a": 7.118, "c": 6.289}, "sites": [["Y", "4a", 0, 0.75, 0.125], ["V", "4b", 0, 0.25, 0.375], ["O", "16h", 0, 0.0658, 0.2008]]}}, "values": {"volume_Å3_per_atom": 13.89, "density_g_per_cm3": 4.06, "formation_energy_eV_per_atom": -2.91, "band_gap_eV": 2.91, "least_direct_gap_eV": 2.91, "magnetic_order": "none"}, "measured": ["Measured at an unlisted temperature: a = 7.118 Å and c = 6.289 Å (Chakoumakos et al., Journal of Solid State Chemistry, 1994; COD 9009764). The relaxed volume is 4.6% larger. In the measured cell, the relaxed fractional coordinates put every atom within 0.01 Å of its measured place."], "notes_on_the_results": {"notes": ["Relaxed YVO₄: space group I4_1/amd, 12 atoms in the primitive cell, 13.89 Å³ per atom, 4.06 g/cm³", "Neighbours: Y has 8 O (4 at 2.35 and 4 at 2.46 Å) [distorted YO₈ triangular dodecahedron]. V has 4 O at 1.73 Å [VO₄ tetrahedron, angles 101 to 114°]. O has 1 V at 1.73 Å and 2 Y at 2.35 and 2.46 Å. The shortest Y–V distance is 3.17 Å, Y–Y 3.96 Å and V–V 3.96 Å.", "Formation energy: −2.910 eV per atom, from hcp Y (space group P6_3/mmc), bcc V (space group Im-3m) and O₂ molecules.", "Magnetism: no moments survive from a start with parallel spins.", "Band gap (revPBE): 2.91 eV, direct, at Γ."]}, "run_times": {"this_calculation": ["revPBE single point, 2 runs (12 atoms): 3 s (6×6×6 k-mesh) and 11 s (4×4×4 k-mesh, spin-polarised) on 4 vCPUs.", "revPBE relaxation (12 atoms, 4×4×4 k-mesh, 6 steps): 8 s on 4 vCPUs (AMD EPYC).", "revPBE single point with band energies, 2 runs (12 atoms, 4×4×4 k-mesh): 2 s (bands at 9 k-points) and 6 s (bands at 60 k-points) on 4 vCPUs (AMD EPYC).", "Together these used 2.0 vCPU-minutes."]}}